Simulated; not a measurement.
{"formula": "TlRuO4Cl", "space_group": "C2/m", "property": "Bader charges", "method": {"name": "r²SCAN+rVV10, with Bader's analysis of the density", "program": "our DFT code", "known_error": "In our tests on over 100 crystals, our DFT code's and VASP's mean charges of an element differed by 0.01 e in the median, and by about 0.3 e at most, in perchlorates, where our DFT code's match a calculation with all the electrons."}, "notes": ["Sites are numbered by element in the order of the structure's list, and are given only where an element's atoms differ by 0.05 e or more.", "A Bader charge is not an oxidation state: in a salt it's usually smaller, and in an alloy it also counts how the atoms share the space.", "Our own script averages the atoms' charges, and gives any maximum of the density on a bond between two like atoms of a non-metal or metalloid to those atoms.", "The values leave out spin–orbit coupling."], "caution": "The crystal's structure or ground state is in some doubt; see the notes after the results.", "values": {"mean_charges_e": {"Tl": 1.34, "Ru": 2.22, "Cl": -0.5, "O": -0.76}, "charges_of_unlike_sites_e": {"O1": -0.71, "O2": -0.69, "O3": -0.83}, "mean_basin_volumes_Å3": {"Tl": 19.6, "Ru": 13.0, "Cl": 31.2, "O": 16.5}}, "structure": {"cell": {"a": 11.171, "b": 7.229, "c": 6.692, "beta": 102.27}, "sites": [["Tl", "4i", 0.1847, 0, 0.0425], ["Ru", "4i", 0.3633, 0, 0.7088], ["Cl", "4i", 0.0234, 0, 0.2666], ["O", "4i", 0.2985, 0, 0.4567], ["O", "4i", 0.4833, 0, 0.2112], ["O", "8j", 0.2056, 0.3282, 0.1616]], "relaxed_in": "r²SCAN+rVV10", "starting_structure": "a calculated one from the Alexandria database"}, "ground_state": {"method": "r²SCAN+rVV10", "program": "our DFT code", "energy_above_hull_meV_per_atom": 141, "magnetic_order": "none"}, "notes_on_the_results": {"notes": ["The remaining notes are on the crystal's structure and ground state.", "At its size, the gap in r²SCAN+rVV10 is typically 20 to 40% too narrow, by our tests, and can be under half the real one."]}, "run_times": {"this_property": ["Our DFT code, r²SCAN+rVV10 single point with Bader charges (14 atoms, 160 k-points): 13 s on 16 vCPUs (Intel Xeon)."]}}